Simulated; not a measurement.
{"formula": "Na3OsO5", "space_group": "P3_121", "property": "electric field gradients and quadrupole couplings", "method": {"name": "r²SCAN", "program": "dft", "known_error": "These runs use the DFT code's usual PAW data, as the ground state did."}, "notes": ["The gradients are for atoms at rest. Vzz is the tensor's principal value of largest size. A coupling is the size of eQVzz/h, for the isotope's tabulated quadrupole moment Q (Stone, IAEA, INDC(NDS)-0833, 2021). A site's number counts its element's sites in the structure's order.", "Spin–orbit coupling is left out, which can move the gradients at and beside Os. In our tests it moved some heavy elements' by next to nothing, and Bi's in Bi₂Se₃ by over half.", "We haven't compared a gradient at Os with measurement, so the known error doesn't cover it.", "The gradients are those of the magnetic state, whose order, uneven filling of the orbitals or slight distortion can give a site a gradient or an asymmetry that the structure's symmetry forbids. Where it makes a site's atoms differ, the largest is given. An NQR line leaves out the hyperfine field of that order, which would split it.", "The gradient at Os depends on how its open d shell is filled, which spin–orbit coupling, left out here, can change. In our tests on four salts of Fe with nearly degenerate d orbitals, the splittings were mostly 1.6 to 3 times too large.", "The remaining notes are on the crystal's structure and ground state.", "The magnetic orders were compared without spin–orbit coupling, which is strong on Os, and can change which is lowest.", "r²SCAN can choose the wrong magnetic order, or give one to a crystal that really has none."], "caution": "Some of these results are doubtful; see the notes after them.", "structure": {"cell": {"a": 5.514, "c": 13.358}, "sites": [["Na", "3a", 0.2721, 0, "1/3"], ["Na", "6c", 0.0964, 0.3843, 0.919], ["Os", "3b", 0.3903, 0, "5/6"], ["O", "3b", 0.7084, 0, "5/6"], ["O", "6c", 0.1622, 0.8395, 0.9403], ["O", "6c", 0.1712, 0.6601, 0.7688]], "relaxed_in": "r²SCAN", "starting_structure": "a calculated one from the Materials Project"}, "values": {"sites": {"Na1": {"Vzz_1e21_V_per_m2": 2.07, "asymmetry": 0.07, "isotope": "23Na", "quadrupole_coupling_size_MHz": 5.21, "highest_NQR_line_MHz": 2.6}, "Na2": {"Vzz_1e21_V_per_m2": -0.99, "asymmetry": 0.49, "isotope": "23Na", "quadrupole_coupling_size_MHz": 2.49, "highest_NQR_line_MHz": 1.29}, "Os": {"Vzz_1e21_V_per_m2": 54.2, "asymmetry": 0.87, "Vzz_axis": "at right angles to c (towards a neighbouring O)", "isotope": "189Os", "quadrupole_coupling_size_MHz": 1128, "highest_NQR_line_MHz": 631}, "O1": {"Vzz_1e21_V_per_m2": 6.26, "asymmetry": 0.38, "isotope": "17O", "quadrupole_coupling_size_MHz": 3.87, "highest_NQR_line_MHz": 1.13}, "O2": {"Vzz_1e21_V_per_m2": -11.9, "asymmetry": 0.76, "isotope": "17O", "quadrupole_coupling_size_MHz": 7.37, "highest_NQR_line_MHz": 2.03}, "O3": {"Vzz_1e21_V_per_m2": 7.18, "asymmetry": 0.99, "isotope": "17O", "quadrupole_coupling_size_MHz": 4.45, "highest_NQR_line_MHz": 1.18}}}, "ground_state": {"method": "r²SCAN", "program": "dft", "energy_above_hull_meV_per_atom": 0, "magnetic_order": "antiferromagnetic"}, "notes_on_the_results": {"notes": ["By Löwdin's projections in the DFT code, Os's d orbitals hold 5.54 electrons, and dxy + dx²−y² − (dxz + dyz)/2 − dz² is +0.36, with z along the axis of Vzz. These counts move charge from anions to cations, so they compare only between sites with like neighbours, and to about 0.03 electron. A positive imbalance makes Vzz more positive, but uneven p orbitals, which aren't counted, often outweigh it.", "Where the asymmetry is near 1, Vzz's sign and axis say little.", "The remaining notes are on the crystal's structure and ground state.", "Without a U, the gap in r²SCAN of a compound with moments on an open d shell can be several times too narrow."]}, "run_times": {"this_property": ["r²SCAN single point with electric field gradients (54 atoms, 98 k-points, spin-polarised): 88 s on 16 vCPUs (Intel Xeon).", "r²SCAN single point (54 atoms, 98 k-points, spin-polarised): 81 s on 16 vCPUs (AMD EPYC).", "Together these used 45 vCPU-minutes."]}}